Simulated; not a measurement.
{"formula": "LiTaO3", "space_group": "R3c", "property": "a dopant's or impurity's charge states, levels and formation energy", "of": {"defect": "Er on Li's site"}, "series": ["Guests on Li's site in LiTaO3 (R3c)", "Er on Li's site in different crystals"], "results": {"r²SCAN": {"method": {"name": "r²SCAN supercell at one k-point, searched from several starting structures in PBEsol, corrected for its size, and set against HSE06's band edges, with the energies of the states that are stable or nearly so from a larger supercell of 190 atoms, with the 4f electrons of Er held in the core, as many as Er³⁺ has", "program": "VASP 6.6.1 for the supercells and the alignment of the band edges, and our DFT code for the host's permittivities, gap in HSE06 and competing phases, with our own scripts for the search, the relaxations and the size correction", "known_error": "As it's run here, against 16 measured levels of s and p elements on a site (12 in Si or Ge), this method was 0.09 eV off on average, or 7% of the gap (34% at worst), where guessing mid-gap is 31% off. That passed our mark. It gave no value for 2 more. The tests of the method as it's run here weren't blind: the calculation, and our rules for which values count, were refined after results on those cases had been seen, though nothing was fitted to them. Any level at which the 4f shell of Er gains or loses an electron is missing, and so is any charge that needs one. Formation energies were checked only for 8 interstitial 3d metals in Si, and were 0.43 eV (16%) from measured ones on average, and mostly too low.", "formation_energies": "They are VASP's, all raised by 0.26 eV, which is our DFT code's difference from it on single points at a charge of +2, each with its own elements. That is because VASP's PAW files here are lighter."}, "values": {"host_band_gap_in_HSE06_eV": 5.44, "stable_charges": [2, 1], "further_charges_may_be_stable": true, "transition_levels": [{"charges": "+2/+1", "above_valence_band_eV": null, "below_conduction_band_eV": null}], "formation_energy_with_fermi_level_at_valence_band_top_eV": {"+2": -7.47, "+1": null}, "formation_energy_with_fermi_level_in_mid_gap_eV": -2.03, "growth_for_these_energies": {"favours_the_defect": "most", "chemical_potentials_from_elements_at_0_K_eV": {"Er": -3.38, "Li": -1.27}, "in_equilibrium_with": ["solid LiTaO₂ (structure by analogy)", "solid ErTaO₄ from the Materials Project"]}, "unpaired_electrons_outside_4f_shells": {"+2": 0, "+1": 1}}, "bader_charges": {"method": "Bader's partition of r²SCAN's density in our DFT code, on VASP's structures and spins, in units of e. They are usually much smaller than formal charges.", "by_the_cell's_charge": {"+2": {"guest": 2.19, "atom_that_it_replaces": 0.91, "nearest_neighbours": [{"element": "O", "count": 6, "mean_charge": -1.33, "in_the_perfect_crystal": -1.32}]}}}, "second_code": {"method": "Our DFT code repeated the stable states in r²SCAN as single points on VASP's structures and spins, with its own PAW files and its own energies of the elements. It then searched each for a lower electronic state, with the spin free and the atoms held. The structures, the band edges, any change in a larger supercell and any hydrogen-like estimate are taken from the first calculation, so those aren't checked. For a localised carrier only the closed shell at its structure was repeated, since its energy is taken from that.", "formation_energy_from_the_elements_in_mid_gap": {"VASP_eV": -4.4, "dft_eV": -4.14, "difference_as_percent": 5.9}, "search_by_charge": {"+2": "It found no state more than 0.05 eV lower."}}}, "HSE06": {"method": {"name": "HSE06 supercell at one k-point, with the atoms relaxed from where r²SCAN left them after a search in PBEsol, and corrected for its size, with r²SCAN's changes of energy in a larger supercell of 190 atoms, with the 4f electrons of Er held in the core, as many as Er³⁺ has", "program": "Our DFT code, after the semilocal runs in VASP 6.6.1, with our own scripts for the search, the relaxations and the size correction", "known_error": "As it's run here, against 18 measured levels of s and p elements on a site (13 in Si or Ge), this method was 0.08 eV off on average, or 9% of the gap (36% at worst), and mostly too high, where guessing mid-gap is 32% off. That passed our mark. The tests of the method as it's run here weren't blind: the calculation, and our rules for which values count, were refined after results on those cases had been seen, though nothing was fitted to them. Any level at which the 4f shell of Er gains or loses an electron is missing, and so is any charge that needs one."}, "values": {"host_band_gap_eV": 5.43, "stable_charges": null, "transition_levels": [{"charges": "+2/+1", "above_valence_band_eV": null, "below_conduction_band_eV": null}, {"charges": "+1/0", "above_valence_band_eV": null, "below_conduction_band_eV": null}]}}, "DD-RSH-CAM": {"method": {"name": "DD-RSH-CAM supercell at one k-point, with the atoms relaxed from where r²SCAN left them after a search in PBEsol, and corrected for its size, with r²SCAN's changes of energy in a larger supercell of 190 atoms, with the 4f electrons of Er held in the core, as many as Er³⁺ has", "program": "Our DFT code, after the semilocal runs in VASP 6.6.1, with our own scripts for the search, the relaxations and the size correction", "known_error": "As it's run here, against 16 measured levels of s and p elements on a site (13 in Si or Ge), this method was 0.10 eV off on average, or 10% of the gap (42% at worst), and mostly too high, where guessing mid-gap is 31% off. That passed our mark. It gave no value for 2 more. The tests of the method as it's run here weren't blind: the calculation, and our rules for which values count, were refined after results on those cases had been seen, though nothing was fitted to them. Any level at which the 4f shell of Er gains or loses an electron is missing, and so is any charge that needs one."}, "values": {"stable_charges": null, "transition_levels": null}}}, "agreement": "This defect has settled charges or levels only in r²SCAN, so no other functional confirms them.", "formation_energy_from_the_elements_in_mid_gap": {"about": "The guest comes from its element at 0 K, and any atom that it replaces returns to its own, so no compound limits their chemical potentials. The Fermi level is in the middle of HSE06's gap, and each method has its own lowest charge there. The elements have r²SCAN's structures and magnetic orders in each method, but for weak moments and moves worth under 0.05 eV, and any change that r²SCAN found in a larger supercell is added in each. Unless it's noted otherwise, the r²SCAN and rev-vdW-DF2 values are VASP's, shifted by our DFT code's difference from it on single points in r²SCAN. The HSE06 value comes from the same code and supercells as its levels, with no dispersion forces. The rev-vdW-DF2 value comes from single points in VASP on r²SCAN's structures and spins, at each charge within 0.5 eV of the lowest in r²SCAN. HSE06's and rev-vdW-DF2's formation energies haven't been checked against measurements. The shift of VASP's values is 0.26 eV upwards. The 4f electrons of Er are held in the core, in the metal too, which may move all these values alike by some tenths of an eV.", "r²SCAN": {"program": "VASP, shifted towards our DFT code", "charge": 2, "energy_eV": -4.14}, "HSE06": {"program": "our DFT code", "charge": 2, "energy_eV": -4.12, "by_charge_with_fermi_level_at_valence_band_top_eV": {"+2": -9.55}}, "rev-vdW-DF2": {"program": "VASP, shifted towards our DFT code", "charge": 2, "energy_eV": -3.72}, "agreement": {"on_the_sign": "they agree", "spread_eV": 0.42, "spread_as_percent_of_the_mean_size": 11}}, "explaining_quantities": {"about": "These are for the first supercell, and the charges that came out stable, except those whose energy is only an estimate. Each functional relaxes from the last one's structure, and stops once it's predicted to gain under 8 meV more (16 in r²SCAN, after its first step), so distances may be a few hundredths of an Å off its own minimum, or still the last one's. One k-point can split bonds that should be equal, by as much as 6% for a soft centre in a narrow gap, and so a splitting of that size doesn't show a real distortion. A guest's move off its site may be false too. Orbitals are Kohn–Sham ones at the supercell's one k-point, which misses the band edges, and count from that functional's own valence-band top with no correction for the cell's charge, so they aren't transition levels. The nearest atoms needn't all be bonded.", "host_band_edges_on_r²SCAN's_structure_with_the_mean_potentials_aligned": {"r²SCAN": {"valence_band_top_eV": 0.0, "conduction_band_bottom_eV": 4.33}, "HSE06": {"valence_band_top_eV": -0.72, "conduction_band_bottom_eV": 4.71}}, "host_static_permittivity_in_r²SCAN_principal_values": [34.2, 39.5, 39.5], "r²SCAN": {"moments_and_shares": "within VASP's atomic spheres", "nearest_atoms_of_the_replaced_atom_Å": {"O": [2.03, 2.03, 2.03, 2.27, 2.28, 2.28]}, "by_charge": {"+2": {"nearest_atoms_Å": {"O": [2.14, 2.14, 2.15, 2.35, 2.36, 2.36]}, "guest_off_its_site_Å": 0.27, "largest_move_of_a_host_atom_Å": 0.18, "the_cell's_moment_μB": 0, "highest_filled_orbital": {"eV": -0.07, "percent_on_the_guest": 1}, "lowest_empty_orbital": {"eV": 4.46, "percent_on_the_guest": 0}}, "+1": {"is_settled": false, "nearest_atoms_Å": {"O": [2.12, 2.14, 2.14, 2.36, 2.38, 2.4]}, "guest_off_its_site_Å": 0.31, "largest_move_of_a_host_atom_Å": 0.22, "percent_of_the_trapped_carrier_on_the_guest": 1}}}, "HSE06": {"moments_and_shares": "Hirshfeld's and Voronoi's, in our DFT code", "nearest_atoms_of_the_replaced_atom_Å": {"O": [2.04, 2.04, 2.05, 2.28, 2.28, 2.29]}, "by_charge": {"+2": {"is_settled": false, "nearest_atoms_Å": {"O": [2.16, 2.16, 2.16, 2.37, 2.38, 2.38]}, "guest_off_its_site_Å": 0.28, "largest_move_of_a_host_atom_Å": 0.19, "the_cell's_moment_μB": 0, "highest_filled_orbital": {"eV": -0.09, "percent_on_the_guest": 0}, "lowest_empty_orbital": {"eV": 5.6, "percent_on_the_guest": 0}}}}, "DD-RSH-CAM": {"moments_and_shares": "Hirshfeld's and Voronoi's, in our DFT code", "nearest_atoms_of_the_replaced_atom_Å": {"O": [2.06, 2.06, 2.06, 2.28, 2.29, 2.3]}, "by_charge": {"+2": {"is_settled": false, "nearest_atoms_Å": {"O": [2.16, 2.16, 2.16, 2.37, 2.38, 2.38]}, "guest_off_its_site_Å": 0.27, "largest_move_of_a_host_atom_Å": 0.17, "the_cell's_moment_μB": 0, "highest_filled_orbital": {"eV": -0.07, "percent_on_the_guest": 0}, "lowest_empty_orbital": {"eV": 6.74, "percent_on_the_guest": 0}}, "+1": {"is_settled": false, "nearest_atoms_Å": {"O": [2.16, 2.16, 2.16, 2.41, 2.41, 2.42]}, "guest_off_its_site_Å": 0.33, "largest_move_of_a_host_atom_Å": 0.23, "the_cell's_moment_μB": 1, "moment_on_the_guest_μB": 0.01, "highest_filled_orbital": {"eV": 5.47, "percent_on_the_guest": 0}, "lowest_empty_orbital": {"eV": 6.69, "percent_on_the_guest": 0}}}}}, "structure": {"host": {"relaxed_in": "r²SCAN", "relaxed_by": "our DFT code", "cell": {"a": 5.137, "c": 13.801}, "sites": [["Li", "6a", 0, 0, 0], ["Ta", "6a", 0, 0, 0.2171], ["O", "18b", 0.0471, 0.3436, 0.286]], "starting_structure": "a measured one from the Crystallography Open Database"}, "defect_in_r²SCAN": {"supercell_vectors_Å": [[5.137, -8.898, 0.0], [-5.137, -8.898, 0.0], [-5.137, -2.966, -9.201]], "the_16_nearest_atoms_from_the_guest_by_charge_Å": {"+2": [["O", -1.0, -1.84, -0.42], ["O", 2.1, 0.06, -0.43], ["O", -1.09, 1.8, -0.42], ["O", 0.58, -1.42, 1.78], ["O", 0.94, 1.22, 1.79], ["O", -1.52, 0.22, 1.79], ["O", 0.97, -1.28, -2.56], ["O", -1.6, -0.19, -2.57], ["O", 0.63, 1.5, -2.57], ["O", -3.18, 0.04, -0.37], ["O", 1.57, -2.77, -0.36], ["O", 1.62, 2.75, -0.36], ["Ta", -0.03, -3.1, 0.95], ["Ta", 2.7, 1.53, 0.96], ["Ta", 0.0, 0.0, 3.25], ["Ta", -2.67, 1.58, 0.96]], "+1, not settled": [["O", -1.12, 1.76, -0.33], ["O", -0.97, -1.87, -0.37], ["O", 2.1, 0.01, -0.39], ["O", 0.95, 1.18, 1.81], ["O", -1.51, 0.15, 1.84], ["O", 0.61, -1.45, 1.81], ["O", 0.62, 1.39, -2.47], ["O", -1.6, -0.24, -2.5], ["O", 1.01, -1.36, -2.53], ["Ta", -2.64, 1.52, 0.98], ["O", 1.67, 2.72, -0.31], ["O", -3.19, -0.01, -0.31], ["Ta", 2.71, 1.49, 1.0], ["O", 1.6, -2.83, -0.32], ["Ta", 0.02, -0.05, 3.27], ["Ta", 0.0, -3.13, 0.99]]}}}, "notes": {"on all the methods": ["Charges from +2 to 0 were calculated, in a supercell of 80 atoms whose images lie 10.3 Å apart. There, at one mean-value k-point, away from Γ, VASP relaxed 16 defect structures with PBEsol, and then, with r²SCAN, the best at each charge that the defect held. A relaxation stops, often at its first step in the second functional, once it is predicted to gain under 4 meV more in the first or 8 meV in the second (16 after its first step), and that gain is counted. One that runs out of steps may have up to 50 meV left. The size correction (after Kumagai and Oba) uses a static permittivity of 34 to 39 by axis. Of the structures in PBEsol, 4 began from random distortions, at a charge of +2. Where PBEsol left other forms near the best there, the lowest few were relaxed in r²SCAN too. That stage found no clearly lower state that is counted.", "Every value leaves out spin–orbit coupling, which in r²SCAN narrows the host's gap by 0.12 eV (3%).", "The host was relaxed with its symmetry kept. On a coarser k-mesh that both codes took, VASP's gap with the supercell's PAW files differs from our DFT code's in HSE06 by −0.098 eV (−1.8%), and in DD-RSH-CAM by −0.198 eV (−3.0%). The conduction-band bottom is set by our DFT code's gap, so depths below it from VASP's cells would change by as much against VASP's own.", "DD-RSH-CAM's share of exact exchange comes from the electronic permittivity in r²SCAN, and wasn't made self-consistent. Fitted to the screening in the random-phase approximation on r²SCAN's bands, its inverse range is 1.42 Å⁻¹.", "The search can still miss a lower structure. In 91 settled defects of a random sample, twelve further random starting structures at each charge that they held lowered the least energy at some Fermi level by over 0.1 eV in 11, in r²SCAN's first supercell. The median of those falls was 0.4 eV (17% of the gap), and the largest 1.9 eV. Counting unstable charges too, 27 of 424 states fell by over 0.1 eV. This record's values include no such further random structures.", "To scale any error here, 0.1 eV is 1.8% of this crystal's gap in HSE06. The tests and other runs of ours that the methods' notes cite mostly used earlier builds of the programs."], "on r²SCAN": ["Aligned by the mean electrostatic potential, HSE06's valence-band top lies 0.72 eV below r²SCAN's, and its conduction-band bottom 0.38 eV above r²SCAN's, whose gap is 4.33 eV with the supercell's settings. Unless it is said below, a deep level stays put while those edges move, so its depth changes by that edge's shift.", "With r²SCAN, VASP also relaxed the states that are stable or nearly so in a larger supercell, of 190 atoms whose images lie 13.7 Å apart, and corrected them likewise. That changed their energies by +0.11 eV at +2 and −0.01 eV at +1 with the electron trapped. The results include those changes, while the structures are the first cell's. Any other charge takes the change of the nearest one that was repeated without a trapped carrier. Counting from the valence-band top, the first cell alone gave (+2/+1) at 5.10 eV; (+1/0) not settled. Not all of that is settled. A still larger cell might move (+2/+1) and the formation energy by up to as much again, either way.", "It isn't known whether the defect can turn negative.", "At a charge of +2, it has 6 O at 2.14 to 2.36 Å, where Li had 6 O at 2.04 to 2.28 Å, and lies 0.3 Å off the site. At a charge of +1 the defect has the localised electron. 36% of its orbital is on one Ta, with 38% in all on four more Ta, up to 5.4 Å away. The first Ta's 6 bonds to O, of 1.90 to 2.08 Å, change by between −0.03 and +0.08 Å.", "The following capture's numbers are only for information, and aren't settled, since the energy of one of its two charges isn't. At a charge of +1 the defect can capture a hole from the valence-band top, which frees 4.98 eV. Its luminescence isn't settled, since its relaxation energy depends too much on the supercell, so these numbers are only for information. The atoms then move, by 1.7 amu^½ Å in mass-weighted distance, and give 0.46 eV to phonons, so the emission peaks at 4.53 eV. That relaxation includes its change of −0.25 eV from the first supercell to the larger one in r²SCAN. Of the first supercell's 0.71 eV, 0.35 eV is the correction for the cell's size, mostly for the ions' polarisation beyond it. The motion and its forces are only those within the cell. By the forces that set off that motion, the phonons' mean energy is 86 meV, and so the Huang–Rhys factor is 5.3. That makes the band 0.47 eV wide at half its height in the cold, and 0.48 eV at 300 K. The two states' parabolas cross 11.2 eV up, which is the classical barrier to capture without light. Any error in HSE06's gap passes into these energies.", "The 4f electrons of Er are held in the core, so any band edge, level or trapping that they would bring is left out.", "At a charge of +1 the electron is loosely trapped. In our tests such ones came out up to 1.1 eV deeper than in HSE06, so that charge's energy and levels aren't settled. Whether a charge more negative than +1 is stable isn't known, since that turns on an energy that this method can't give.", "These numbers aren't settled, and are only for information. With the Fermi level at the valence-band top, the formation energy came out at −2.49 eV at a charge of +1 and 2.93 eV or less at 0. A bound isn't a run's energy, but that of the next charge with a weakly bound carrier added. A localised carrier's energy is from an orbital of the distorted cell without it, and moves with its band edge from r²SCAN to HSE06. Counted from the valence-band top, the runs put the level (+2/+1) at 4.98 eV.", "O₂ is taken as no richer than at 1000 K and 1 bar, and all else is at 0 K. With the Fermi level less than 3.73 eV above the valence-band top its energy is below zero, so it would form until it had pushed the Fermi level back.", "In such a compound of Ta, HSE06's gap may be too wide as well as too narrow, and the levels' depths err with it. The edges' error also passes into the formation energies of charged states, and of those with a shallow or localised carrier.", "The chemical potentials rest on energies at 0 K in r²SCAN, by our DFT code, of the elements, the host and any competing phases, each relaxed within its symmetry and searched for lower magnetic states in small cells. Those phases were picked from lists of known and predicted crystals by earlier calculations and learned potentials' estimates, so one may have been missed. Unmeasured cells that seem to be only the host with a little of the guest weren't counted.", "The formation energy depends only on the difference between the two chemical potentials, and other pairs may give the same.", "The potentials depend on a compound of which our lists have no measured structure. If it isn't really so stable, the defect would usually cost less.", "In our DFT code's runs too the 4f electrons of Er were held in the core, which can put a potential that is counted from the metal some tenths of an eV off.", "Only the nearest neighbours are listed, so longer bonds may be left out."], "on HSE06": ["Our DFT code then relaxed the perfect cell and two of the defect's structures in HSE06, on the same lattice. The perfect cell's atoms moved by up to 0.02 Å, which gained 0.08 eV, and the defect's structures were given the same moves beforehand. The valence-band top and the gap of 5.43 eV are HSE06's by our DFT code for the crystal's own cell, whose atoms were relaxed likewise, but on a k-mesh and with its symmetry kept. That narrowed the gap by 0.01 eV.", "At each structure's end our DFT code searched for a lower electronic state, with the net spin free. The atoms were held in that search, so it can miss a state that is lower only once they have moved. For the states that count it found none more than 0.03 eV lower.", "With r²SCAN, VASP also relaxed the states that are stable or nearly so in a larger supercell, of 190 atoms whose images lie 13.7 Å apart, and corrected them likewise. That changed their energies by +0.11 eV at +2 and −0.01 eV at +1. HSE06 wasn't run in that cell, and its energies at those charges are given the same changes. A still larger cell might move a level by up to as much again, either way. Any other charge takes the change of the nearest one that was repeated without a trapped carrier. Where its own electron is spread and not trapped, that state takes the change of the one without it.", "As the Fermi level rises through the gap, the defect's charge seems to go from +2 to +1, then 0. (+2/+1) isn't settled: at a charge of +1, the study in r²SCAN, with self-interaction taken out, traps its electron, and the hybrid binds it less than that study does, and by under 0.6 eV if at all, starting from a structure from that study. (+1/0) isn't settled: at a charge of +1, the study in r²SCAN, with self-interaction taken out, traps its electron, and the hybrid binds it less than that study does, and by under 0.6 eV if at all, starting from a structure from that study. It isn't known whether the defect can turn negative.", "Counting from the valence-band top, the study from r²SCAN's energies, in HSE06's gap of 5.44 eV on r²SCAN's structure, has (+2/+1) at 4.98 eV; (+1/0) not settled. That study's energy at a charge of +1 isn't plain r²SCAN's, whose self-interaction tends to spread a carrier. The trapped electron's energy is taken from its orbital, as calculated in the same structure without that carrier. Not all of that study's levels are settled.", "At a charge of +2, it has 6 O at 2.16 to 2.38 Å, where Li had 6 O at 2.05 to 2.29 Å, and lies 0.3 Å off the site.", "The defect's own relaxation in HSE06 gained 0.01 eV at +2. With self-interaction taken out, the study in r²SCAN traps an electron 0.45 eV from the conduction-band bottom, at a charge of +1. Methods can differ by half an eV or more on such a carrier, even on one structure.", "The 4f electrons of Er are held in the core, so any band edge, level or trapping that they would bring is left out.", "These further numbers aren't settled. A state at a charge of +1 isn't counted, since a carrier is bound less than in r²SCAN with its self-interaction taken out. If it is counted, then by HSE06's own states, at +2 and +1, (+2/+1) lies 0.24 eV below the conduction-band bottom. The energy of so spread an electron depends on the cell. At its one k-point, the perfect crystal's lowest empty level lies 0.20 eV above the conduction-band bottom, and the electron gains up to 0.16 eV by exchange with itself.", "In such a compound of Ta, HSE06's gap may be too wide as well as too narrow, and the levels' depths err with it.", "Only the nearest neighbours are listed, so longer bonds may be left out."], "on DD-RSH-CAM": ["Our DFT code then relaxed the perfect cell and two of the defect's structures in DD-RSH-CAM, on the same lattice. The perfect cell's atoms moved by up to 0.04 Å, which gained 0.30 eV, and the defect's structures were given the same moves beforehand. The valence-band top and the gap of 6.54 eV are DD-RSH-CAM's by our DFT code for the crystal's own cell, whose atoms were relaxed likewise, but on a k-mesh and with its symmetry kept. That narrowed the gap by 0.01 eV. DD-RSH-CAM's share of exact exchange falls from 100% at short range to 22% at long range, which is the inverse of the crystal's electronic permittivity, and is half way between at 0.3 Å. Where a band edge is made of d levels whose shell isn't full, DD-RSH-CAM's gap can be far too wide: by 1 to 3 eV in the monoxides from MnO to NiO (Liu et al., 2020, J. Phys.: Condens. Matter 32, 015502). In our tests it is 0.7 eV too wide in TiO₂, whose shell is empty, and in LiCoO₂, whose cobalt has no moment, it is 6.5 eV where HSE06 gives 4.2.", "At each structure's end our DFT code searched for a lower electronic state, with the net spin free. The atoms were held in that search, so it can miss a state that is lower only once they have moved. For the states that count it found none more than 0.03 eV lower.", "With r²SCAN, VASP also relaxed the states that are stable or nearly so in a larger supercell, of 190 atoms whose images lie 13.7 Å apart, and corrected them likewise. That changed their energies by +0.11 eV at +2 and −0.01 eV at +1. DD-RSH-CAM wasn't run in that cell, and its energies at those charges are given the same changes. A still larger cell might move a level by up to as much again, either way. Any other charge takes the change of the nearest one that was repeated without a trapped carrier. Where its own electron is spread and not trapped, that state takes the change of the one without it.", "Its levels in DD-RSH-CAM aren't settled, since at a charge of +1 a carrier has a wide orbital, which in so small a cell gains up to 0.4 eV too much by exchange with itself.", "Counting from the valence-band top, the study from r²SCAN's energies, in HSE06's gap of 5.4 eV, has (+2/+1) at 4.98 eV; (+1/0) not settled. That puts (+2/+1) 0.45 eV below HSE06's conduction-band bottom. That study's energy at a charge of +1 isn't plain r²SCAN's, whose self-interaction tends to spread a carrier. The trapped electron's energy is taken from its orbital, as calculated in the same structure without that carrier. Not all of that study's levels are settled.", "These further numbers aren't settled. By DD-RSH-CAM's own states, at +2 and +1, (+2/+1) lies 0.53 eV below the conduction-band bottom. The energy of so spread an electron depends on the cell. At its one k-point, the perfect crystal's lowest empty level lies 0.23 eV above the conduction-band bottom, and the electron gains up to 0.41 eV by exchange with itself."]}, "run_times": ["HSE06 single point, with a search for lower states, in our DFT code (80 atoms): 482 s on 8 vCPUs (AMD EPYC).", "HSE06 relaxation, with a search for lower states, in our DFT code, 3 runs (80 atoms): 239 to 1,700 s each on 8 vCPUs (AMD EPYC, Intel Xeon).", "HSE06 band edges of the host in our DFT code (10 atoms): 16 s on 16 vCPUs (AMD EPYC).", "HSE06 relaxation of the host's own cell in our DFT code (10 atoms): 72 s on 8 vCPUs (Intel Xeon).", "HSE06 band edges of the host in our DFT code (10 atoms): 183 s on 8 vCPUs (Intel Xeon).", "DD-RSH-CAM single point, with a search for lower states, in our DFT code (80 atoms): 613 s on 8 vCPUs (AMD EPYC).", "DD-RSH-CAM relaxation, with a search for lower states, in our DFT code, 3 runs (80 atoms): 610 to 4,439 s each on 8 vCPUs (AMD EPYC, Intel Xeon).", "DD-RSH-CAM band edges of the host in our DFT code (10 atoms): 32 s on 16 vCPUs (AMD EPYC).", "DD-RSH-CAM relaxation of the host's own cell in our DFT code (10 atoms): 115 s on 8 vCPUs (AMD EPYC).", "DD-RSH-CAM band edges of the host in our DFT code (10 atoms): 120 s on 8 vCPUs (AMD EPYC).", "HSE06 single point of a reference in our DFT code, 2 runs (1 to 2 atoms): 10 to 30 s each on 8 vCPUs (AMD EPYC).", "r²SCAN single point, with a search for lower states, in our DFT code, 3 runs (80 atoms): 54 to 183 s each on 8 vCPUs (AMD EPYC, Intel Xeon).", "r²SCAN single point of a reference in our DFT code, 2 runs (1 to 2 atoms): 3 to 5 s each on 8 vCPUs (AMD EPYC)."]}